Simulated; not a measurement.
{"formula": "NiV2F12", "space_group": "P-1", "property": "effective masses", "method": {"name": "r²SCAN+U+rVV10 without spin–orbit coupling or phonons, as the bare bands' conductivity masses, averaged over each edge's carriers at 300 K", "program": "The DFT code and BoltzTraP2 26.3.1"}, "notes": ["A carrier's mass is the harmonic mean over directions.", "The distance to the next band is the least at one k-point, among the states within 0.1 eV of the edge.", "A density-of-states mass is that of one band with both spins which would hold as many carriers.", "The moments are held in their order, which a real crystal may have lost at 300 K. Another order, even of nearly the same energy, can halve or double a heavy mass.", "Values are capped at 50 mₑ. A heavier mass is only rough, and the interpolation's noise can make it far too light.", "These masses can depend strongly on the U, and with the same U two codes differed by a quarter in one of our tests. Real carriers in such a crystal may hop as small polarons, which are left out.", "Coordinates of k are in the reciprocal axes of the conventional cell.", "The remaining notes are on the crystal's structure and ground state.", "In our tests on five chlorides and bromides, the gap in r²SCAN with a U was up to 1.5 eV too narrow. We have tested no fluoride, whose gap may be several eV too narrow.", "r²SCAN+U+rVV10 can choose the wrong magnetic order, or give one to a crystal that really has none."], "caution": "Some of these results are doubtful; see the notes after them.", "values": {"electron_mass_mₑ": 25, "electron_masses_by_direction_mₑ": {"at 10° from [111]": 20, "at 11° from the normal to the bc plane": 24, "at 23° from [01−1]": 36}, "electron_mass_within_layers_mₑ": 24, "electron_density_of_states_mass_mₑ": 18, "effective_density_of_conduction_states_at_300_K_per_cm3": 1.9e+21, "conduction_bottom_at": "Γ", "distance_to_the_next_conduction_band_of_its_spin_eV": 0.0, "distance_to_the_conduction_bottom_of_the_other_spin_eV": 0.03, "hole_mass_mₑ": 14, "hole_masses_by_direction_mₑ": {"at 6° from [1−10]": 6.1, "along [110]": 21, "normal to the ab plane": "over 50"}, "hole_mass_within_layers_mₑ": 9.4, "hole_density_of_states_mass_mₑ": 9.1, "effective_density_of_valence_states_at_300_K_per_cm3": 6.9e+20, "valence_top_at": "zone-boundary point k = (0.5, 0, −0.5)", "distance_to_the_next_valence_band_of_its_spin_eV": 0.01, "distance_to_the_valence_top_of_the_other_spin_eV": 0.3}, "structure": {"cell": {"a": 4.797, "b": 5.169, "c": 8.438, "alpha": 74.38, "beta": 89.78, "gamma": 62.85}, "sites": [["Ni", "1a", 0, 0, 0], ["V", "2i", 0.2608, 0.5115, 0.7359], ["F", "2i", 0.0232, 0.2707, 0.4344], ["F", "2i", 0.0032, 0.7342, 0.8672], ["F", "2i", 0.0698, 0.2659, 0.802], ["F", "2i", 0.438, 0.7404, 0.7078], ["F", "2i", 0.4629, 0.7383, 0.066], ["F", "2i", 0.4816, 0.7331, 0.3627]], "relaxed_in": "r²SCAN+U+rVV10 (U = 2.4 eV on Ni and 1 eV on V)", "starting_structure": "a guess, made by putting other elements into another crystal's structure, and relaxing or resizing it with learned potentials"}, "ground_state": {"method": "r²SCAN+U+rVV10", "program": "dft", "energy_above_hull_meV_per_atom": 0, "magnetic_order": "ferromagnetic", "kind_of_order_is_decided_in_this_method": false}, "notes_on_the_results": {"notes": ["Holes, whose edge lies at the zone-boundary point k = (0.5, 0, −0.5): 6.07 mₑ at 6° from [1−10], 21.1 along [110] and 1600 normal to the ab plane, with a harmonic mean of 14.1. Within the layers the mass runs from 6.07 mₑ at 6° from [1−10] to 21.1 along [110], with a harmonic mean of 9.43. Their density-of-states mass, that of one band with both spins which would hold as many carriers as all their valleys do, is 9.15 mₑ. At the edge's own wavevector, the next band of its spin lies 0.19 eV lower. Among the states within 0.1 eV of the edge, that vertical distance falls to about 0.01 eV. The other spin's edge lies about 0.30 eV lower.", "The remaining notes are on the crystal's structure and ground state.", "The magnetic order is undecided, since the lowest states are too close to rank with confidence."], "on_the_method": {"known_error": "We have no test on magnets or on bands as narrow as its electrons' and holes', whose masses depend strongly on the functional and the U, and whose real carriers often hop as small polarons."}}, "run_times": {"this_property": ["r²SCAN+U+rVV10 single point with band energies, 4 runs (15 atoms, 224 k-points, spin-polarised): from 31 s (bands at 162 k-points) to 61 s (bands at 320 k-points) on 16 vCPUs (AMD EPYC), summing to 3.0 min.", "BoltzTraP2, band interpolation and Boltzmann transport (15 atoms, 17 bands, 432 irreducible k-points): 12 s on 4 vCPUs (AMD EPYC).", "Together these used 50 vCPU-minutes."]}}